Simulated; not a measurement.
{"material": "amorphous SiO₂/largely crystalline HfO₂ with an oxide layer of 75% Pr and 25% Sc", "family": "dipole layers between amorphous silica and largely crystalline hafnia", "design": {"dopant": "Pr", "codopant": "Sc", "share": 25}, "added_cations_1e14_per_cm2": {"Pr": 5.44, "Sc": 1.81}, "method": "Learned potentials made this structure. NEP89 quenched the two films, and PET-MAD relaxed them, and then, with every mass set to 25 u, melted the middle of the stack at 5000 K, held it at 3200 K for 4.5 ps, cooled it to 1400 K in 9 ps and then to 100 K, and relaxed it. r²SCAN in our DFT code at 500 eV (PAW, Γ point, dipole correction) then relaxed it for up to 12 steps, towards 0.12 eV/Å. Atoms tagged 0 stayed where the potentials put them, and those tagged 2 moved as one body. The undoped stacks' and crystalline oxides' values were calculated beforehand in our DFT code, with the same PAW files. A threshold shift is the vacuum step of a blank, which is the same stack with a layer of HfO₂, less this stack's. The learned potential is poor for open 4f shells, so it melted La in place of Pr, and only the DFT relaxation tells the two apart. There Pr is trivalent, with its 4f electrons held in the core, so their levels are left out of the gap.", "check_against_measurements": "This method missed its check: for six elements, differences between mean shifts were 0.32 V off, where 0.25 was allowed and predicting no change gives 0.44. That supports a large change's direction, and not its size. The other quantities are unchecked. No measured shift was compared for Pr. Measured with Sc alone, in other stacks: −0.05 V for a whole film of its oxide, with fixed charge taken out (Adachi et al., ECS Transactions 11(4), 157, 2007).", "limits": "There is no silicon channel, gate metal or fixed charge, and the layer was put at the interface by hand. The potentials have no explicit long-range electrostatics. PET-MAD's energies favour large dipoles more than r²SCAN's do, so it probably exaggerates differences between layers. The slab's free faces can set its gap. The melt's height is fixed by an assumed volume for each oxide, which the added thickness mostly repeats.", "note": "This is one small glass. Its step scatters from glass to glass by 0.6 to 1.2 V, depending on the layer, so only the mean of many is a prediction. A state's shares are as our DFT code divides it among the atoms, and another division would give other shares.", "caution": "Some of these results are doubtful; see the notes after them.", "zero_of_the_shifts": "The blank only adds HfO₂ to HfO₂, which should shift nothing, yet its vacuum step lies 0.26 ± 0.05 V from that of the stack with no layer, for an unknown cause. So the zero of these shifts is unsure by about that much, and those from the blank were mostly more negative than the measured ones.", "threshold_shift_of_all_cells_V": {"mean": -0.651, "standard_error": 0.072, "cells": 128, "mean_from_the_stack_with_no_layer": -0.387}, "r2SCAN": {"vacuum_step_hafnia_less_silica_eV": -0.34, "slab_gap_eV": 3.111, "highest_filled_state_shares": {"O": 0.95, "Si": 0.0, "Hf": 0.03, "Sc": 0.0, "Pr": 0.02}, "lowest_empty_state_shares": {"O": 0.52, "Si": 0.47, "Hf": 0.0, "Sc": 0.0, "Pr": 0.01}, "threshold_shift_V": -1.659, "largest_force_left_eV_per_angstrom": 0.11, "dopants": {"Pr": {"effective_coordination_number": 5.31, "oxygen_bond_angstrom": 2.416, "share_of_its_oxygens_on_Si": 0.73, "share_of_its_oxygens_on_Hf": 0.27}, "Sc": {"effective_coordination_number": 5.14, "oxygen_bond_angstrom": 2.089, "share_of_its_oxygens_on_Si": 0.44, "share_of_its_oxygens_on_Hf": 0.44}}, "Si_O_Si_bridges": 38, "oxygens_on_one_Si": 19, "O_O_bonds": 0}, "HSE06_on_that_structure": {"vacuum_step_hafnia_less_silica_eV": -0.4, "slab_gap_eV": 4.147}, "structure_from_the_learned_potentials": {"cell_angstrom": [10.5, 10.5, 29.0], "elements": "O O O O Si O O Si O O O Si O O Si O O Si O O O O O O O O O O Si O Si O Si O O Si O Si O O O O Si O Si O O Si O O Si Si Si O O Si O O O O O Si Si O Si Si O Si Si Si O O O O O O O O O O O Hf Hf O Hf Hf O O O O O O O O O O O O O Hf O Hf O Hf O O O Hf O O O O Hf O O O O O Hf O Hf O Hf Hf Hf Hf Hf Hf Hf Hf O O O Hf Hf O O Hf O O O Hf O Hf Sc O Sc Pr O O O O Pr Pr O O O O O O Pr Pr O Pr", "tags": "10111101010011110011001101001001100010001001010101010111000000010100100111211111222121211122212122222212121112221111221211211111212212222222111211111111111111111111", "positions_angstrom": [[2.247, 4.143, 13.595], [8.316, 8.392, 5.462], [2.534, 5.911, 11.47], [1.069, 9.847, 13.371], [3.068, 4.656, 12.322], [8.206, 2.375, 11.84], [6.318, 6.711, 5.284], [4.492, 3.505, 10.2], [1.421, 1.264, 5.537], [6.564, 0.963, 10.132], [6.534, 1.057, 5.962], [5.37, 5.598, 5.975], [4.29, 10.382, 10.61], [4.413, 4.902, 9.414], [8.825, 7.585, 10.866], [1.052, 7.295, 13.74], [9.181, 1.003, 5.604], [1.27, 0.757, 8.834], [6.3, 1.077, 12.732], [0.134, 2.807, 12.43], [0.269, 9.429, 5.738], [5.67, 9.144, 5.77], [7.514, 7.337, 11.734], [3.377, 7.298, 9.383], [2.613, 5.385, 7.578], [4.618, 7.551, 11.807], [7.86, 4.992, 8.14], [8.038, 2.604, 7.32], [3.227, 7.334, 11.048], [3.978, 0.631, 5.738], [2.709, 4.539, 6.194], [9.221, 6.368, 9.882], [0.923, 8.431, 12.576], [3.137, 3.019, 6.491], [5.168, 0.045, 8.036], [8.206, 8.943, 8.362], [1.151, 0.762, 10.343], [0.126, 0.5, 6.121], [1.202, 4.577, 5.602], [2.591, 0.856, 7.908], [3.192, 3.38, 11.213], [9.595, 8.329, 7.784], [6.825, 8.054, 6.045], [2.11, 8.428, 11.445], [2.78, 1.459, 6.406], [4.431, 2.234, 9.211], [8.992, 4.563, 5.8], [4.27, 5.6, 16.431], [10.44, 6.802, 5.81], [5.884, 3.313, 11.043], [10.389, 5.257, 6.283], [7.918, 8.449, 15.226], [3.793, 6.082, 8.419], [8.937, 9.781, 15.387], [9.485, 3.835, 10.133], [6.703, 1.953, 11.445], [3.939, 5.173, 5.306], [8.042, 10.459, 7.797], [7.034, 8.044, 7.674], [0.086, 0.824, 7.733], [4.993, 6.322, 7.376], [9.786, 8.22, 6.168], [7.77, 4.099, 6.79], [8.256, 8.883, 9.955], [9.235, 4.966, 9.009], [5.027, 0.731, 9.495], [6.305, 4.276, 6.132], [5.329, 0.082, 6.413], [9.372, 3.538, 11.777], [7.97, 1.132, 6.685], [10.423, 5.112, 7.917], [10.04, 8.176, 11.736], [3.228, 6.849, 16.447], [9.743, 3.459, 19.959], [5.68, 7.022, 23.662], [10.435, 7.059, 16.416], [4.557, 3.428, 19.954], [7.189, 7.258, 19.488], [4.582, 0.092, 20.075], [4.615, 1.678, 17.925], [8.442, 1.771, 21.9], [1.722, 8.768, 23.289], [4.308, 0.019, 22.189], [7.625, 8.264, 16.87], [9.556, 3.521, 22.189], [6.252, 5.444, 19.433], [5.72, 5.265, 21.706], [9.84, 6.954, 19.874], [9.765, 8.968, 18.113], [8.935, 3.566, 15.917], [8.121, 7.017, 23.715], [2.87, 0.018, 23.713], [3.193, 5.269, 21.901], [1.798, 0.022, 19.821], [0.429, 7.02, 23.661], [1.743, 3.366, 19.896], [5.68, 3.518, 23.664], [0.472, 8.767, 21.704], [2.87, 3.518, 23.716], [1.721, 5.268, 23.288], [8.121, 0.018, 23.713], [6.974, 8.767, 23.29], [1.998, 8.751, 18.048], [1.722, 1.766, 23.289], [2.475, 5.242, 18.478], [0.47, 5.269, 21.702], [9.814, 0.03, 20.154], [0.602, 8.853, 19.642], [4.685, 6.979, 20.101], [3.193, 1.77, 21.9], [8.444, 8.768, 21.9], [8.441, 5.269, 21.899], [9.032, 6.974, 17.922], [7.689, 5.39, 17.948], [5.939, 2.692, 15.048], [3.334, 10.304, 16.312], [8.121, 3.52, 23.716], [5.72, 1.76, 21.707], [3.277, 7.146, 18.565], [0.47, 1.76, 21.705], [3.156, 3.33, 18.424], [7.047, 3.33, 19.153], [6.973, 1.767, 23.291], [5.955, 8.813, 19.644], [3.224, 10.481, 18.322], [0.823, 5.235, 19.662], [0.476, 1.673, 19.559], [8.794, 3.636, 17.951], [4.307, 3.52, 22.193], [5.862, 1.76, 19.569], [2.87, 7.018, 23.714], [5.721, 8.766, 21.706], [1.823, 7.118, 19.968], [9.558, 0.019, 22.187], [6.973, 5.268, 23.291], [3.193, 8.768, 21.899], [0.43, 3.52, 23.658], [4.308, 7.02, 22.19], [5.68, 0.02, 23.662], [0.429, 0.019, 23.661], [7.032, 10.499, 19.081], [8.371, 10.344, 17.477], [4.578, 8.794, 18.254], [9.558, 7.019, 22.187], [4.245, 3.591, 14.531], [5.293, 5.54, 15.229], [4.888, 1.012, 15.824], [10.294, 5.442, 14.721], [9.431, 1.57, 17.94], [10.218, 5.072, 17.975], [6.653, 8.716, 14.214], [3.608, 1.698, 14.294], [7.936, 1.844, 14.626], [1.987, 1.456, 12.639], [4.594, 4.778, 12.834], [4.958, 5.695, 17.934], [1.971, 1.733, 18.014], [3.563, 4.088, 16.441], [8.849, 4.752, 12.733], [8.438, 6.974, 14.683], [1.455, 8.686, 15.7], [6.615, 6.014, 13.369], [6.878, 0.634, 16.358], [6.058, 9.324, 11.95]]}, "structure_after_r2SCAN": {"cell_angstrom": [10.5, 10.5, 29.0], "elements": "O O O O Si O O Si O O O Si O O Si O O Si O O O O O O O O O O Si O Si O Si O O Si O Si O O O O Si O Si O O Si O O Si Si Si O O Si O O O O O Si Si O Si Si O Si Si Si O O O O O O O O O O O Hf Hf O Hf Hf O O O O O O O O O O O O O Hf O Hf O Hf O O O Hf O O O O Hf O O O O O Hf O Hf O Hf Hf Hf Hf Hf Hf Hf Hf O O O Hf Hf O O Hf O O O Hf O Hf Sc O Sc Pr O O O O Pr Pr O O O O O O Pr Pr O Pr", "tags": "10111101010011110011001101001001100010001001010101010111000000010100100111211111222121211122212122222212121112221111221211211111212212222222111211111111111111111111", "positions_angstrom": [[2.075, 4.095, 13.396], [8.316, 8.392, 5.462], [2.323, 5.878, 11.264], [0.924, 9.807, 13.253], [2.866, 4.636, 12.122], [8.082, 2.311, 11.75], [6.318, 6.711, 5.284], [4.399, 3.494, 10.161], [1.421, 1.264, 5.537], [6.457, 0.894, 10.103], [6.534, 1.057, 5.962], [5.37, 5.598, 5.975], [4.104, 10.454, 10.529], [4.411, 4.929, 9.436], [8.646, 7.555, 10.817], [0.915, 7.213, 13.561], [9.181, 1.003, 5.604], [1.27, 0.757, 8.834], [6.212, 0.962, 12.688], [-0.136, 2.886, 12.576], [0.269, 9.429, 5.738], [5.67, 9.144, 5.77], [7.215, 7.28, 11.46], [3.331, 7.329, 9.311], [2.613, 5.385, 7.578], [4.32, 7.591, 11.82], [7.86, 4.992, 8.14], [8.038, 2.604, 7.32], [3.003, 7.337, 10.949], [3.978, 0.631, 5.738], [2.709, 4.539, 6.194], [9.196, 6.378, 9.86], [0.724, 8.394, 12.46], [3.137, 3.019, 6.491], [5.168, 0.045, 8.036], [8.206, 8.943, 8.362], [1.09, 0.821, 10.333], [0.126, 0.5, 6.121], [1.202, 4.577, 5.602], [2.591, 0.856, 7.908], [3.001, 3.339, 11.03], [9.595, 8.329, 7.784], [6.825, 8.054, 6.045], [1.795, 8.382, 11.215], [2.78, 1.459, 6.406], [4.423, 2.283, 9.092], [8.992, 4.563, 5.8], [3.948, 5.56, 16.175], [10.44, 6.802, 5.81], [5.736, 3.212, 11.066], [10.389, 5.257, 6.283], [7.658, 8.401, 15.008], [3.793, 6.082, 8.419], [8.651, 9.742, 15.144], [9.447, 3.827, 10.132], [6.581, 1.867, 11.417], [3.939, 5.173, 5.306], [8.042, 10.459, 7.797], [7.034, 8.044, 7.674], [0.086, 0.824, 7.733], [4.993, 6.322, 7.376], [9.786, 8.22, 6.168], [7.77, 4.099, 6.79], [8.213, 8.921, 9.942], [9.235, 4.966, 9.009], [4.923, 0.765, 9.447], [6.305, 4.276, 6.132], [5.329, 0.082, 6.413], [9.164, 3.542, 11.753], [7.97, 1.132, 6.685], [10.423, 5.112, 7.917], [9.744, 8.161, 11.813], [2.893, 6.794, 16.175], [9.419, 3.388, 19.668], [5.346, 6.945, 23.373], [10.156, 7.002, 16.211], [4.239, 3.37, 19.664], [6.85, 7.168, 19.22], [4.249, 0.017, 19.786], [4.303, 1.614, 17.653], [8.109, 1.693, 21.611], [1.389, 8.69, 23.0], [3.975, -0.058, 21.9], [7.313, 8.216, 16.63], [9.223, 3.443, 21.9], [5.916, 5.357, 19.159], [5.387, 5.188, 21.417], [9.51, 6.873, 19.605], [9.439, 8.879, 17.871], [8.703, 3.546, 15.658], [7.788, 6.939, 23.426], [2.536, -0.059, 23.424], [2.86, 5.192, 21.612], [1.476, -0.032, 19.546], [0.096, 6.943, 23.372], [1.43, 3.294, 19.615], [5.346, 3.441, 23.375], [0.138, 8.689, 21.414], [2.537, 3.441, 23.427], [1.388, 5.191, 22.999], [7.788, -0.06, 23.424], [6.641, 8.69, 23.001], [1.69, 8.694, 17.806], [1.389, 1.689, 23.0], [2.133, 5.171, 18.179], [0.137, 5.192, 21.413], [9.478, -0.028, 19.849], [0.286, 8.785, 19.368], [4.349, 6.906, 19.826], [2.86, 1.692, 21.611], [8.111, 8.69, 21.61], [8.108, 5.192, 21.61], [8.711, 6.899, 17.66], [7.353, 5.312, 17.678], [5.747, 2.668, 14.886], [3.056, 10.242, 16.048], [7.787, 3.442, 23.427], [5.387, 1.683, 21.418], [2.944, 7.073, 18.31], [0.136, 1.682, 21.416], [2.836, 3.262, 18.14], [6.726, 3.24, 18.879], [6.639, 1.689, 23.002], [5.62, 8.719, 19.364], [2.916, 10.416, 18.049], [0.498, 5.16, 19.379], [0.17, 1.607, 19.267], [8.469, 3.58, 17.691], [3.974, 3.442, 21.904], [5.54, 1.685, 19.296], [2.537, 6.941, 23.425], [5.388, 8.689, 21.417], [1.494, 7.038, 19.702], [9.225, -0.058, 21.898], [6.64, 5.191, 23.002], [2.86, 8.691, 21.61], [0.096, 3.443, 23.369], [3.975, 6.943, 21.901], [5.347, -0.058, 23.373], [0.096, -0.059, 23.372], [6.704, 10.422, 18.859], [8.074, 10.276, 17.319], [4.255, 8.711, 17.972], [9.225, 6.942, 21.898], [4.106, 3.567, 14.302], [4.99, 5.523, 14.993], [4.645, 0.961, 15.585], [10.021, 5.37, 14.554], [9.127, 1.511, 17.633], [9.886, 5.006, 17.703], [6.401, 8.609, 13.973], [3.444, 1.681, 14.067], [7.762, 1.726, 14.507], [1.73, 1.511, 12.587], [4.404, 4.77, 12.581], [4.627, 5.663, 17.669], [1.648, 1.67, 17.715], [3.294, 4.03, 16.176], [8.53, 4.781, 12.586], [8.188, 6.918, 14.498], [1.262, 8.58, 15.474], [6.373, 6.031, 13.194], [6.594, 0.548, 16.163], [5.86, 9.279, 11.781]]}, "notes_on_the_results": {"known_limit": "Where our DFT code holds a lanthanide's 4f shell in the core, it uses pslibrary's PAW files with an added f projector. That projector was set by agreement with VASP, so a repeat in VASP isn't wholly independent. "}, "run_times": ["melt and quench of 2 cells with the learned potential PET-MAD, 64 runs (164 atoms): 2,229 to 6,141 s each on 4 vCPUs (AMD EPYC, Intel Xeon).", "r²SCAN relaxation in our DFT code, 128 runs (164 atoms): 141 to 1,591 s each on 16 vCPUs (AMD EPYC, Intel Xeon).", "HSE06 single point in our DFT code, 4 runs (164 atoms): 401 to 1,098 s each on 16 vCPUs (AMD EPYC, Intel Xeon)."]}